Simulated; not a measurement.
{"formula": "Bi2ScS4Br", "space_group": "C2/m", "property": "band gap", "method": {"name": "HSE06, without phonons or spin–orbit coupling, but for the values that name the coupling", "program": "dft", "known_error": "In our tests on 56 compounds of Tl, Pb or Bi, HSE06 without spin–orbit coupling missed the measured gap by 0.5 eV on average, and was usually too wide."}, "notes": ["The change that spin–orbit coupling makes to the gap is from HSE06 made self-consistent with it.", "In our tests on 16 gaps under 4 eV, HSE06 with the coupling was 0.2 eV narrower than measured on average, and it can be 1 eV narrower in an ionic crystal.", "Coordinates of k are in the reciprocal axes of the conventional cell."], "values": {"band_gap_eV": 2.55, "gap_type": "indirect", "valence_top_at": "Γ", "conduction_bottom_at": "zone-boundary point k = (1, 0, 0)", "least_direct_gap_eV": 2.63, "least_direct_gap_at": "zone-boundary point k = (1, 0, 0)", "band_gap_with_spin_orbit_eV": 1.98, "least_direct_gap_with_spin_orbit_eV": 2.02}, "structure": {"cell": {"a": 12.499, "b": 3.859, "c": 8.808, "beta": 115.72}, "sites": [["Bi", "4i", 0.2134, 0, 0.7383], ["Sc", "2a", 0, 0, 0], ["S", "4i", 0.1585, 0, 0.3097], ["S", "4i", 0.3819, 0, 0.0575], ["Br", "2d", 0, 0.5, 0.5]], "relaxed_in": "r²SCAN+rVV10", "starting_structure": "a calculated one, made by putting other elements into a structure from the Materials Project or the Crystallography Open Database and relaxing it with the learned potential PET-OMat"}, "ground_state": {"method": "r²SCAN+rVV10", "program": "dft", "energy_above_hull_meV_per_atom": 1, "band_gap_eV": 2.15, "band_gap_with_spin_orbit_eV": 1.59, "magnetic_order": "none"}, "run_times": {"this_property": ["HSE06 single point with band energies (8 atoms, 54 k-points, bands at 5 k-points): 18 s on 16 vCPUs (Intel Xeon).", "HSE06 single point (8 atoms, 24 k-points): 11 s on 16 vCPUs (Intel Xeon).", "HSE06+SOC single point (8 atoms, 24 k-points): 62 s on 16 vCPUs (Intel Xeon).", "Together these used 24 vCPU-minutes."]}}